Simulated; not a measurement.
{"formula": "KTlS", "space_group": "P2_1/m", "property": "electric field gradients and quadrupole couplings", "method": {"name": "r²SCAN+rVV10", "program": "dft", "known_error": "In our tests on 74 crystals, 83 quadrupole couplings of various elements lay typically 10% from the measured ones, and within 25% four times in five, though small ones can be far off."}, "notes": ["The gradients are for atoms at rest. Vzz is the tensor's principal value of largest size. A coupling is the size of eQVzz/h, for the isotope's tabulated quadrupole moment Q (Stone, IAEA, INDC(NDS)-0833, 2021).", "Spin–orbit coupling is left out, which can move the gradients at and beside Tl. In our tests it moved some heavy elements' by next to nothing, and Bi's in Bi₂Se₃ by over half.", "We haven't compared a gradient at Tl with measurement, so the known error doesn't cover it.", "The remaining notes are on the crystal's structure and ground state.", "The gap in r²SCAN+rVV10 is typically 20 to 30% too narrow, by our tests.", "With spin–orbit coupling a gap in r²SCAN+rVV10 is usually too narrow, so it needn't be nearer the real one than the gap without."], "values": {"sites": {"K": {"Vzz_1e21_V_per_m2": -0.92, "asymmetry": 0.58, "Vzz_axis": "at 84° to its shortest bond (to S)", "isotope": "39K", "quadrupole_coupling_size_MHz": 1.34, "highest_NQR_line_MHz": 0.708}, "Tl": {"Vzz_1e21_V_per_m2": -17.1, "asymmetry": 0.13}, "S": {"Vzz_1e21_V_per_m2": -2.87, "asymmetry": 0.61, "isotope": "33S", "quadrupole_coupling_size_MHz": 4.81, "highest_NQR_line_MHz": 2.55}}}, "structure": {"cell": {"a": 6.059, "b": 4.469, "c": 7.441, "beta": 114.06}, "sites": [["K", "2e", 0.2156, 0.25, 0.4118], ["Tl", "2e", 0.2165, 0.25, 0.9252], ["S", "2e", 0.6406, 0.25, 0.2654]], "relaxed_in": "r²SCAN+rVV10", "starting_structure": "a calculated one from the Alexandria database"}, "ground_state": {"method": "r²SCAN+rVV10", "program": "dft", "energy_above_hull_meV_per_atom": 0, "magnetic_order": "none"}, "run_times": {"this_property": ["r²SCAN+rVV10 single point with electric field gradients (6 atoms, 210 k-points): 16 s on 4 vCPUs (Intel Xeon)."]}}